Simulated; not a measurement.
{"material": "amorphous Ga₈Se₆₂S₃₀", "family": "selector and phase-change alloys", "design": {"base": "Se", "second": "S", "second_percent": 30, "third": "Ga", "third_percent": 8, "fourth": null, "fourth_percent": 0}, "nominal_atomic_percent": {"Ga": 8.0, "S": 30.0, "Se": 62.0}, "method": "A learned potential (a NEP) cooled 6 melts of about 100 atoms (starting temperature 1200 K) at 0.7 K/ps, under 0.3 GPa, and another, PET-MAD, annealed them. r²SCAN+rVV10 then relaxed each glass's atoms and volume at 0 K. The melts were cooled under a load, which was chosen to bring six trial glasses near their measured densities. So fast a quench leaves more disorder than a real glass has, and the composition may really crystallise or unmix. VASP then calculated the cells in r²SCAN+rVV10 at one k-point, without spin. A learned potential proposes how the ions follow a strain or a field, and directions in which it slides are pinned. That can leave one cell's modulus a fifth too high. The moduli are Voigt's averages, an upper bound. Neighbours are counted within 0.4 Å of the sum of their covalent radii but not across four-membered rings, and their means are over the atoms. The mean bond length averages each kind of bond's median. The formation energy is from the elements' crystals and molecules, with no correction. The electrons' responses are plain r²SCAN's. The spectrum is of independent electrons on a finer mesh, with the empty bands raised by HSE06's shift. Tauc's line is fitted where α is 100,000 to 400,000 per cm. The index is at 1550 nm, from that spectrum alone. The index leaves out the defects' absorption, below the Tauc gap or under 0.25 eV in r²SCAN. A nearly gapless cell's index can be a fifth from the others'.", "check_against_measurements": {"summary": "Against measurements on chalcogenide films and glasses, this method's mean error, and its root-mean-square error in a change, were: density 3% low and 4% (32 cases, and 1 with no value); Young's modulus 14% low and 20% (32 cases); index 7% high and 11% (18 cases); dielectric constant κ 4% high and 24% (8 cases, and 2 with no value); Tauc gap 22% low and 29% (27 cases). Over amorphous materials of all sorts, they were 1% high and 2% for 50 bond lengths, and 1% high and 13% for 53 coordination numbers. Between like materials the Tauc gap did no better than predicting no change. There were too few cases to judge dielectric constant κ. No formation energy or thermal conductivity was compared.", "properties": {"density": {"bar": "met", "least_change_taken_as_resolved": "10%"}, "Young's modulus": {"bar": "missed, with an error in a change of 20%, against a bar of 13% and 44% for predicting no change", "least_change_taken_as_resolved": "22%"}, "refractive index": {"bar": "missed, with an error in a change of 11%, against a bar of 3.5% and 22% for predicting no change", "least_change_taken_as_resolved": "13%"}, "mean bond length": {"bar": "missed, with an error in a change of 2.7% among films, against a bar of 2% and 22% for predicting no change", "least_change_taken_as_resolved": "4%"}, "mean coordination number": {"bar": "missed, with an error in a change of 13% (15% among films), against a bar of 10% and 69% for predicting no change", "least_change_taken_as_resolved": "17%"}}, "failed": {"Tauc gap, between like materials": "an error in a change of 29%, against a bar of 9% and 24% for predicting no change"}}, "remarks": ["Tauc's line is fitted to the cells' mean r²SCAN spectrum of independent electrons, raised by that much, where α is 100,000 to 400,000 cm⁻¹."], "density_g_per_cm3": {"mean": 3.694, "standard_error": 0.027, "cells": 6}, "youngs_modulus_gpa": {"mean": 13.692, "standard_error": 1.12, "cells": 5}, "refractive_index": {"mean": 2.499, "standard_error": 0.032, "cells": 4}, "tauc_gap_ev": {"mean": 1.494, "standard_error": 0.103, "cells": 4}, "mean_coordination": {"mean": 2.21, "standard_error": 0.009, "cells": 6}, "mean_bond_length_angstrom": {"mean": 2.297, "standard_error": 0.002, "cells": 6}, "formation_energy_ev_per_atom": {"mean": -0.03, "standard_error": 0.004, "cells": 6}, "neighbours": {"Ga": {"S": {"number": 2.417, "median_distance_angstrom": 2.302}, "Se": {"number": 1.583, "median_distance_angstrom": 2.42}}, "S": {"Ga": {"number": 0.644, "median_distance_angstrom": 2.302}, "S": {"number": 0.322, "median_distance_angstrom": 2.044}, "Se": {"number": 1.139, "median_distance_angstrom": 2.208}}, "Se": {"Ga": {"number": 0.204, "median_distance_angstrom": 2.42}, "S": {"number": 0.551, "median_distance_angstrom": 2.208}, "Se": {"number": 1.274, "median_distance_angstrom": 2.362}}}, "spectrum": {"note": "Near and below the gap it includes the defect states that so fast a quench leaves.", "photon_energy_ev": [0.5, 1.0, 1.5, 2.0, 2.5, 3.0, 3.5, 4.0, 4.5], "epsilon_2": [0.0, 2.092, 0.931, 1.132, 3.286, 5.034, 5.99, 6.437, 6.15]}, "notes_on_the_results": {"remarks": ["Cell 1 gave no response to a field. Its gap in r²SCAN is under 0.25 eV, which is too narrow for a finite field.", "Cell 2 gave no ions' response. The learned potential, which proposes the ions' moves, kept sliding into other minima.", "Cell 3 gave no response to a field. Its gap in r²SCAN is under 0.25 eV, which is too narrow for a finite field.", "Cell 3 gave no elastic constants. The learned potential, which proposes the ions' moves, kept sliding into other minima.", "Cell 4 gave no response to a field. Its gap in r²SCAN is under 0.25 eV, which is too narrow for a finite field.", "HSE06's highest filled and lowest empty levels at Γ, which may be a defect's, lie 0.16, 1.64, 0.19, 0.26 eV apart in the cells. It puts the six levels on each side of the gap 0.50 eV further apart, on average, than r²SCAN does.", "The cells' own indices are 2.446, 2.480, 2.476, 2.591, and those cells' mean density is 3.658 g/cm³."]}, "run_times": ["melt and quench on a learned NEP in LAMMPS, and an anneal on PET-MAD-S 1.6, 6 runs (100 atoms): 732 to 1,389 s each on 4 vCPUs (AMD EPYC, Intel Xeon).", "r²SCAN+rVV10 relaxation in VASP, 6 runs (100 atoms): 1,047 to 2,803 s each on 16 vCPUs (AMD EPYC, Intel Xeon).", "r²SCAN response to a field in VASP, with no result, 3 runs: 96 to 123 s each on 16 vCPUs (Intel Xeon).", "r²SCAN+rVV10 elastic constants in VASP, 5 runs (100 atoms): 972 to 1,997 s each on 16 vCPUs (AMD EPYC, Intel Xeon).", "HSE06 levels in VASP, 4 runs (100 atoms): 181 to 587 s each on 16 vCPUs (AMD EPYC, Intel Xeon).", "r²SCAN optical spectrum in VASP, 4 runs (100 atoms): 471 to 974 s each on 16 vCPUs (AMD EPYC, Intel Xeon).", "r²SCAN response to a field in VASP (100 atoms): 3,052 s on 16 vCPUs (AMD EPYC).", "a step, with no result: 284 s on 16 vCPUs (Intel Xeon).", "r²SCAN+rVV10 elastic constants in VASP, with no result: 691 s on 16 vCPUs (AMD EPYC)."]}